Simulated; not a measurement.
{"formula": "TcBr4", "space_group": "Pbca", "property": "Bader charges", "method": {"name": "r²SCAN+rVV10, with Bader's analysis of the density", "program": "our DFT code", "known_error": "In our tests on over 100 crystals, our DFT code's and VASP's mean charges of an element differed by 0.01 e in the median, and by about 0.3 e at most, in perchlorates, where our DFT code's match a calculation with all the electrons."}, "notes": ["Sites are numbered by element in the order of the structure's list, and are given only where an element's atoms differ by 0.05 e or more.", "A Bader charge is not an oxidation state: in a salt it's usually smaller, and in an alloy it also counts how the atoms share the space.", "Our own script averages the atoms' charges, and gives any maximum of the density on a bond between two like atoms of a non-metal or metalloid to those atoms.", "The remaining notes are on the crystal's structure and ground state.", "Without a U, the gap in r²SCAN+rVV10 of a compound with moments on an open d shell can be several times too narrow.", "r²SCAN+rVV10 can choose the wrong magnetic order, or give one to a crystal that really has none."], "values": {"mean_charges_e": {"Tc": 1.37, "Br": -0.34}, "charges_of_unlike_sites_e": {"Br1": -0.32, "Br2": -0.37, "Br3": -0.37, "Br4": -0.32}, "mean_basin_volumes_Å3": {"Tc": 14.0, "Br": 32.4}}, "structure": {"cell": {"a": 6.346, "b": 12.217, "c": 14.816}, "sites": [["Tc", "8c", 0.0947, 0.1295, 0.1787], ["Br", "8c", 0.0567, 0.7496, 0.9315], ["Br", "8c", 0.0776, 0.7466, 0.1915], ["Br", "8c", 0.2329, 0.5122, 0.309], ["Br", "8c", 0.2461, 0.0081, 0.0687]], "relaxed_in": "r²SCAN+rVV10", "starting_structure": "a measured one from the Crystallography Open Database"}, "ground_state": {"method": "r²SCAN+rVV10", "program": "our DFT code", "energy_above_hull_meV_per_atom": 0, "magnetic_order": "antiferromagnetic"}, "run_times": {"this_property": ["Our DFT code, r²SCAN+rVV10 single point with Bader charges (80 atoms, 3×3×3 k-mesh, spin-polarised): 9.1 min on 16 vCPUs (AMD EPYC)."]}}